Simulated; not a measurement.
{"formula": "Bi3WO7", "space_group": "C2", "property": "refractive index and optical absorption", "method": {"name": "r²SCAN+U by independent particles, moved to HSE06's gap, without excitons, local fields, phonons or spin–orbit coupling", "program": "dft", "known_error": "We have no test on magnets, and in our tests on 54 other crystals with direct gaps over 1.2 eV, it missed the refractive index measured below the gap by 3% on average."}, "notes": ["Those differ slightly, which adds to the error of any difference between the runs, and can by itself fail a check.", "Spin–orbit coupling, which is left out, may change the gap and this spectrum.", "The onsets share the error of HSE06's gap. In our one test on a magnet of a 4d or 5d metal HSE06's gap was about 2 eV wider than the measured one, and in 44 magnetic insulators of 3d metals it missed by 0.7 eV on average.", "The remaining notes are on the crystal's structure and ground state.", "The gap in r²SCAN+U may be too narrow, but a U on Mo or W can also open a gap in a crystal that is really a metal.", "The magnetic orders were compared without spin–orbit coupling, which is strong on W, and can change which is lowest.", "r²SCAN+U can choose the wrong magnetic order, or give one to a crystal that really has none.", "A U can give moments to a compound with one d electron that really has none, as it does the metal SrVO₃, and VO₂, whose ions really pair.", "With a U, an order of the d orbitals can distort a crystal far more than it really does."], "caution": "Some of these results are doubtful; see the notes after them.", "structure": {"cell": {"a": 7.762, "b": 11.046, "c": 7.621, "beta": 91.01}, "sites": [["Bi", "4c", 0.0474, 0, 0.2488], ["Bi", "4c", 0.2338, 0.26, 0.0205], ["Bi", "4c", 0.2386, 0.7418, 0.4927], ["W", "4c", 0.0055, 0.4909, 0.2504], ["O", "2a", 0, 0.1515, 0], ["O", "2a", 0, 0.4211, 0], ["O", "2a", 0, 0.891, 0], ["O", "2b", 0, 0.1589, 0.5], ["O", "2b", 0, 0.5284, 0.5], ["O", "2b", 0, 0.8774, 0.5], ["O", "4c", 0.1587, 0.6077, 0.1958], ["O", "4c", 0.1646, 0.3529, 0.2881], ["O", "4c", 0.202, 0.61, 0.7779], ["O", "4c", 0.2058, 0.3786, 0.7202]], "relaxed_in": "r²SCAN+U (U = 3 eV on W)", "starting_structure": "a calculated one from the Alexandria database"}, "values": {"refractive_index_at_long_wavelengths": 2.58, "electronic_permittivity": 6.67, "refractive_index_at_589_nm": 3.02, "refractive_index_at_589_nm_by_polarisation": {"perpendicular to the bc plane": 2.77, "along b": 2.81, "along c": 3.45}, "birefringence_at_long_wavelengths": 0.105, "birefringence_at_589_nm": 0.678, "abbe_number": null, "onset_of_direct_absorption_at_1_per_μm_eV": 1.72, "onset_above_band_gap_eV": 0.14, "onset_of_direct_absorption_at_10_per_μm_eV": 2.24, "direct_absorption_at_589_nm_per_μm": 7.2, "efficiency_of_an_ideal_solar_cell_0.5_μm_thick_by_direct_absorption_percent": 25.1}, "ground_state": {"method": "r²SCAN+U", "program": "dft", "energy_above_hull_meV_per_atom": 80, "magnetic_order": "antiferromagnetic"}, "notes_on_the_results": {"notes": ["Every transition is moved down by 0.08 eV, which makes the least direct gap 1.60 eV, as in HSE06. The band gap in HSE06 is 1.57 eV, and without phonons nothing is absorbed between the two.", "The transition across r²SCAN+U's least direct gap is weak: its Kane energy 2|p|²/m is 0.06 eV, as a mean over polarisations. The first transition at that point whose mean Kane energy is 1 eV or more lies 1.70 eV higher.", "Some polarisation reaches 1 per μm at 1.70 eV, and at 1.83 eV all of them do, a spread of 0.13 eV. The first polarisation lies at 32° from c and the last at 24° from a, 81° apart. In between, the strongest absorption falls back to 1.5 per μm, at 1.83 eV.", "Up to 9 eV, the mean ε₂, smoothed, has peaks of 2.4 at 2.3 eV and 8.5 at 5.5 eV.", "Light of 589 nm lies above the direct gap, so the index there is the real part of a complex one, which we haven't tested and which can change fast with the wavelength. The mean index doesn't rise from 656 nm to 486, where it is 2.93 and 2.58, so it has no Abbe number.", "Sunlight (AM1.5G) offers 26.4 mA/cm² above the band gap of 1.57 eV, of which a film 500 nm thick on a mirror, with no reflection at its front, absorbs 21.5. With only the radiative loss of a perfect absorber with that gap, a film's efficiency would be 25.1%.", "In a magnet one shift for all transitions is crude, and those within an ion's own shell, which colour many such crystals, are missing. With Bi, spin–orbit coupling could lower the edge by anything from almost nothing to about 1.2 eV, depending on which states form it. If p, d or f levels of Bi and W form a band edge, spin–orbit coupling mixes them, which can brighten a weak or forbidden transition, though not one that parity forbids, and can shrink the spread between polarisations.", "HSE06 can hold up moments and open a false gap in a compound of a 4d or 5d metal that is really a metal, as many ruthenates and molybdates are.", "The remaining notes are on the crystal's structure and ground state.", "The crystal's relaxation began in space group C222_1 with 22 atoms in the primitive cell, and didn't keep that symmetry.", "The ground state's band edges weren't searched for again with spin–orbit coupling, so its gap with that may be too wide."]}, "run_times": {"this_property": ["HSE06 single point with band energies, 2 runs (44 atoms, 12 k-points, spin-polarised): 2.0 min (bands at 1 k-point) and 2.0 min (bands at 3 k-points) on 32 vCPUs (AMD EPYC).", "PBEsol+U single point, 2 runs (44 atoms, 9 k-points, spin-polarised): 23 to 25 s each on 4 vCPUs (AMD EPYC).", "PBEsol+U search for the lowest filling of the orbitals (44 atoms, 9 k-points, spin-polarised, light settings): 1.9 min on 16 vCPUs (AMD EPYC).", "HSE06 single point with band energies (44 atoms, 12 k-points, bands at 3 k-points, spin-polarised): 8.8 min on 32 vCPUs (AMD EPYC).", "r²SCAN+U single point with independent-particle optics, 2 runs (44 atoms, 64 k-points, spin-polarised): 2.6 min (1 k-point for the optics, 83 empty bands) and 67 min (157 empty bands) on 16 vCPUs (AMD EPYC).", "Together these used 26 vCPU-hours."]}}